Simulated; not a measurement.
{"material": "SrGeO₃/NaTaO₃ on SrTiO₃(001)", "family": "junctions of perovskite oxides", "design": {"substrate": "SrTiO3", "face": "001", "first": "SrGeO3", "second": "NaTaO3"}, "junction": "SrGeO₃/NaTaO₃ on SrTiO₃(001)", "structure": "perovskite", "substrate": "SrTiO₃", "face": "(001)", "method": {"program": "dft", "version": "0.2.0 for most permittivities and relaxations of superlattices", "settings": "PAW at 520 eV. Each layer is relaxed in r²SCAN as a strained bulk crystal. Its band edges are those of a dielectric-dependent hybrid, which is PBE0 with its share of exact exchange set once to the inverse of the layer's electronic permittivity in r²SCAN. r²SCAN adds the shifts from a finer k-mesh and from spin–orbit coupling. The potentials at the atoms of an r²SCAN superlattice line up the two layers, whose middles are held while the interfaces relax, and the barriers are the mean of its two interfaces'."}, "check_against_measurements": {"summary": "The barrier for holes was compared with five measured junctions (Schafranek et al., 2011; Treske et al., 2015; Baniecki et al., 2017; Kim et al., 2019; Hoffmann et al., 2026), which are too few for a verdict. Two of the five are photoemission values that their authors think 0.3 and 0.4 eV too small, and two more junctions were left out since laboratories disagree. Its mean error was 0.58 eV in a value, more than the measured values' mean size of 0.34 eV, and 0.43 eV in a change between two junctions, which beats predicting no change (0.73 eV) only through one of the five. Two barriers calculated as 1.1 eV were measured as 0.16 and 0.30 eV, and one calculated as −0.54 eV as 0.15 eV. HSE06, which hadn't been chosen beforehand, did better on the same five, with 0.37 eV in a value and 0.16 eV in a change. The barrier for electrons did worse than predicting no change, with a mean error of 1.2 eV on six junctions, whose values were derived from valence offsets and gaps, or from tunnelling fits that their authors call underestimates (Kim et al., 2017 and 2019; Cho et al., 2021). Alloys and the gaps are unchecked.", "properties": {"barrier for holes": {"bar": "missed, with too few cases, an error in a change of 0.43 eV, against a bar of 0.35 and 0.73 for predicting no change, and an error in a value of 0.58 eV, against a bar of 0.17", "least_change_taken_as_resolved": "0.75 eV"}}, "failed": {"barrier for electrons": "an error in a change of 0.83 eV, against a bar of 0.13 and 0.27 for predicting no change"}}, "warnings": "An alloy is one small ordered cell, the interfaces are undoped, and the atoms don't vibrate. Whether a layer could be grown, or would relax its strain, separate or take another structure, is untested. Each bulk layer keeps a centre of inversion, so a ferroelectric is calculated unpolarised. The superlattice's free planes can polarise. In five junctions with a titanate, barring their moves in the plane changed the r²SCAN line-up by up to 0.05 eV. Relaxed in the DFT code's r²SCAN, eleven alloys' lattice constants lay from 0.1% below to 0.8% above the interpolated ones, so an alloy's strains can be out by that much. Two B cations in equal amounts are in rock-salt order, whose gap may be far from a random alloy's. The layers share an AO plane at one interface and a BO₂ plane at the other, and the barriers are the mean of the two. Those planes leave no charge even where the cations' valences differ, so any electron gas is left out.", "definitions": "The barrier for electrons is the second layer's conduction edge less the first's, and that for holes is the first's valence edge less the second's. Of the four methods, the last is the result, and the only one that the check against measurements speaks of. The substrate only sets the lattice in the plane. Strain is positive under tension, against a lattice that in an alloy is interpolated linearly between calculated ones.", "barriers_from_the_first_layer_into_the_second_eV": {"r²SCAN": {"electrons": 1.6, "holes": 0.688}, "HSE06": {"electrons": 1.807, "holes": 0.539}, "dielectric-dependent hybrid": {"electrons": 1.84, "holes": 0.508}, "that hybrid with spin–orbit coupling": {"electrons": 1.732, "holes": 0.514}}, "calculated_alignment": "straddling (type I)", "layers": [{"material": "SrGeO₃", "is_an_ordered_model_of_an_alloy": false, "strains_along_the_cell_vectors_in_the_plane_percent": [2.71, 2.71], "principal_strains_in_the_plane_percent": [2.71, 2.71], "strain_along_the_growth_percent": -1.91, "mean_bonds_A": {"Ge–O": 1.927}, "mean_B_O_B_angles_degrees": {"in the plane": 174.7, "across the plane": 171.5}, "electronic_permittivity_r2scan": 4.57, "share_of_exact_exchange": 0.219, "orbitals_of_the_edges_r2scan": {"valence": {"O 2p": 0.999}, "conduction": {"O 2s": 0.176, "O 2p": 0.274, "Ge 4s": 0.545}}, "gap_eV": {"r²SCAN": 0.878, "HSE06": 1.802, "dielectric-dependent hybrid": 2.205, "that hybrid with spin–orbit coupling": 2.206}, "structure_before_relaxing_A": {"symbols": ["O", "O", "O", "O", "O", "O", "O", "O", "O", "O", "O", "O", "Ge", "Ge", "Ge", "Ge", "Sr", "Sr", "Sr", "Sr"], "cell": [[5.524, 0.0, 0.0], [0.0, 5.524, 0.0], [0.0, 0.0, 7.484738]], "positions": [[1.2429, 1.5191, -0.18711], [4.0049, 1.2429, 0.18711], [1.5191, 4.2811, -0.18711], [4.2811, 4.0049, 0.18711], [0.276213, 0.0, 1.871184], [2.485787, 2.762, 1.871184], [1.2429, 1.5191, 3.929479], [4.0049, 1.2429, 3.555259], [1.5191, 4.2811, 3.929479], [4.2811, 4.0049, 3.555259], [-0.276213, 0.0, 5.613553], [3.038213, 2.762, 5.613553], [0.0, 0.0, 0.0], [2.762, 2.762, 0.0], [0.0, 0.0, 3.742369], [2.762, 2.762, 3.742369], [2.762, 0.0, 1.871184], [0.0, 2.762, 1.871184], [2.762, 0.0, 5.613553], [0.0, 2.762, 5.613553]]}, "structure_after_relaxing_A": {"symbols": ["O", "O", "O", "O", "O", "O", "O", "O", "O", "O", "O", "O", "Ge", "Ge", "Ge", "Ge", "Sr", "Sr", "Sr", "Sr"], "cell": [[5.524, 0.0, 0.0], [0.0, 5.524, 0.0], [0.0, 0.0, 7.460785]], "positions": [[1.381008, 1.380993, 7.370577], [4.143008, 1.381007, 0.090207], [1.380992, 4.142993, 7.370577], [4.142992, 4.143007, 0.090207], [0.1378, -4e-06, 1.865196], [2.6242, 2.761996, 1.865196], [1.381008, 1.380993, 3.8206], [4.143008, 1.381007, 3.640185], [1.380992, 4.142993, 3.8206], [4.142992, 4.143007, 3.640185], [5.3862, 4e-06, 5.595589], [2.8998, 2.762004, 5.595589], [0.0, -0.0, -0.0], [2.762, 2.762, -0.0], [0.0, -0.0, 3.730392], [2.762, 2.762, 3.730392], [2.754228, 5e-06, 1.865196], [0.007772, 2.762005, 1.865196], [2.769772, -5e-06, 5.595589], [-0.007772, 2.761995, 5.595589]]}}, {"material": "NaTaO₃", "is_an_ordered_model_of_an_alloy": false, "strains_along_the_cell_vectors_in_the_plane_percent": [0.62, 0.62], "principal_strains_in_the_plane_percent": [0.62, 0.62], "strain_along_the_growth_percent": -0.06, "mean_bonds_A": {"Ta–O": 1.984}, "mean_B_O_B_angles_degrees": {"in the plane": 158.7, "across the plane": 157.6}, "electronic_permittivity_r2scan": 4.75, "share_of_exact_exchange": 0.211, "orbitals_of_the_edges_r2scan": {"valence": {"O 2p": 0.993}, "conduction": {"O 2p": 0.014, "Ta 5d": 0.986}}, "gap_eV": {"r²SCAN": 3.165, "HSE06": 4.148, "dielectric-dependent hybrid": 4.553, "that hybrid with spin–orbit coupling": 4.452}, "structure_before_relaxing_A": {"symbols": ["O", "O", "O", "O", "O", "O", "O", "O", "O", "O", "O", "O", "Ta", "Ta", "Ta", "Ta", "Na", "Na", "Na", "Na"], "cell": [[5.524, 0.0, 0.0], [0.0, 5.524, 0.0], [0.0, 0.0, 7.736289]], "positions": [[1.2429, 1.5191, -0.193383], [4.0049, 1.2429, 0.193383], [1.5191, 4.2811, -0.193383], [4.2811, 4.0049, 0.193383], [0.276234, 0.0, 1.934072], [2.485766, 2.762, 1.934072], [1.2429, 1.5191, 4.061527], [4.0049, 1.2429, 3.674761], [1.5191, 4.2811, 4.061527], [4.2811, 4.0049, 3.674761], [-0.276234, 0.0, 5.802216], [3.038234, 2.762, 5.802216], [0.0, 0.0, 0.0], [2.762, 2.762, 0.0], [0.0, 0.0, 3.868144], [2.762, 2.762, 3.868144], [2.762, 0.0, 1.934072], [0.0, 2.762, 1.934072], [2.762, 0.0, 5.802216], [0.0, 2.762, 5.802216]]}, "structure_after_relaxing_A": {"symbols": ["O", "O", "O", "O", "O", "O", "O", "O", "O", "O", "O", "O", "Ta", "Ta", "Ta", "Ta", "Na", "Na", "Na", "Na"], "cell": [[5.524, 0.0, 0.0], [0.0, 5.524, 0.0], [0.0, 0.0, 7.760217]], "positions": [[1.204579, 1.555827, 7.489258], [3.966579, 1.206173, 0.270959], [1.557421, 4.317827, 7.489258], [4.319421, 3.968173, 0.270959], [0.378922, 0.065236, 1.940054], [2.383078, 2.827236, 1.940054], [1.204579, 1.555827, 4.151068], [3.966579, 1.206173, 3.609149], [1.557421, 4.317827, 4.151068], [4.319421, 3.968173, 3.609149], [5.145078, -0.065236, 5.820163], [3.140922, 2.696764, 5.820163], [0.0, 0.0, 0.0], [2.762, 2.762, 0.0], [0.0, 0.0, 3.880108], [2.762, 2.762, 3.880108], [2.784828, -0.115817, 1.940054], [-0.022828, 2.646183, 1.940054], [2.739172, 0.115817, 5.820163], [0.022828, 2.877817, 5.820163]]}}], "superlattice": {"thicknesses_A": {"NaTaO₃": 21.3, "SrGeO₃": 24.2}, "atoms_held": [1, 3, 6, 8, 11, 14, 17, 20, 23, 26, 29, 31, 34, 36, 39, 42, 45, 48, 51, 53, 56, 59, 63, 66, 70, 73, 76, 79, 82, 85, 89, 92, 95, 98, 102, 105, 108, 111, 115, 118], "structure_before_relaxing_A": {"symbols": ["O", "O", "O", "O", "O", "O", "O", "O", "O", "O", "O", "O", "O", "O", "O", "O", "O", "O", "O", "O", "O", "O", "O", "O", "O", "O", "O", "O", "O", "O", "O", "O", "O", "Ta", "Ta", "Ta", "Ta", "Ta", "Ta", "Ta", "Ta", "Ta", "Ta", "Ta", "Na", "Na", "Na", "Na", "Na", "Na", "Na", "Na", "Na", "Na", "Na", "O", "O", "O", "O", "O", "O", "O", "O", "O", "O", "O", "O", "O", "O", "O", "O", "O", "O", "O", "O", "O", "O", "O", "O", "O", "O", "O", "O", "O", "O", "O", "O", "O", "O", "O", "O", "O", "O", "O", "Ge", "Ge", "Ge", "Ge", "Ge", "Ge", "Ge", "Ge", "Ge", "Ge", "Ge", "Ge", "Ge", "Sr", "Sr", "Sr", "Sr", "Sr", "Sr", "Sr", "Sr", "Sr", "Sr", "Sr", "Sr", "Sr"], "cell": [[5.524, 0.0, 0.0], [0.0, 5.524, 0.0], [0.0, 0.0, 45.588148]], "positions": [[1.204579, 1.555827, 45.317189], [1.204579, 1.555827, 7.489258], [1.204579, 1.555827, 15.249475], [3.966579, 1.206173, 8.031176], [3.966579, 1.206173, 15.791393], [1.557421, 4.317827, 45.317189], [1.557421, 4.317827, 7.489258], [1.557421, 4.317827, 15.249475], [4.319421, 3.968173, 8.031176], [4.319421, 3.968173, 15.791393], [0.378922, 0.065236, 1.940054], [0.378922, 0.065236, 9.700271], [0.378922, 0.065236, 17.460488], [2.383078, 2.827236, 1.940054], [2.383078, 2.827236, 9.700271], [2.383078, 2.827236, 17.460488], [1.204579, 1.555827, 4.151068], [1.204579, 1.555827, 11.911285], [1.204579, 1.555827, 19.671502], [3.966579, 1.206173, 3.609149], [3.966579, 1.206173, 11.369366], [3.966579, 1.206173, 19.129583], [1.557421, 4.317827, 4.151068], [1.557421, 4.317827, 11.911285], [1.557421, 4.317827, 19.671502], [4.319421, 3.968173, 3.609149], [4.319421, 3.968173, 11.369366], [4.319421, 3.968173, 19.129583], [5.145078, 5.458764, 5.820163], [5.145078, 5.458764, 13.58038], [3.140922, 2.696764, 5.820163], [3.140922, 2.696764, 13.58038], [3.140922, 2.696764, 21.340597], [0.0, 0.0, 0.0], [0.0, 0.0, 7.760217], [0.0, 0.0, 15.520434], [2.762, 2.762, 7.760217], [2.762, 2.762, 15.520434], [0.0, 0.0, 3.880108], [0.0, 0.0, 11.640325], [0.0, 0.0, 19.400542], [2.762, 2.762, 3.880108], [2.762, 2.762, 11.640325], [2.762, 2.762, 19.400542], [2.784828, 5.408183, 1.940054], [2.784828, 5.408183, 9.700271], [2.784828, 5.408183, 17.460488], [5.501172, 2.646183, 1.940054], [5.501172, 2.646183, 9.700271], [5.501172, 2.646183, 17.460488], [2.739172, 0.115817, 5.820163], [2.739172, 0.115817, 13.58038], [0.022828, 2.877817, 5.820163], [0.022828, 2.877817, 13.58038], [0.022828, 2.877817, 21.340597], [1.381008, 1.380993, 23.115585], [1.381008, 1.380993, 30.57637], [1.381008, 1.380993, 38.037155], [4.143008, 1.381007, 23.296], [4.143008, 1.381007, 30.756785], [4.143008, 1.381007, 38.21757], [4.143008, 1.381007, 0.090207], [1.380992, 4.142993, 23.115585], [1.380992, 4.142993, 30.57637], [1.380992, 4.142993, 38.037155], [4.142992, 4.143007, 23.296], [4.142992, 4.143007, 30.756785], [4.142992, 4.143007, 38.21757], [4.142992, 4.143007, 0.090207], [0.1378, 5.523996, 25.070989], [0.1378, 5.523996, 32.531774], [0.1378, 5.523996, 39.992559], [2.6242, 2.761996, 25.070989], [2.6242, 2.761996, 32.531774], [2.6242, 2.761996, 39.992559], [1.381008, 1.380993, 27.026393], [1.381008, 1.380993, 34.487178], [1.381008, 1.380993, 41.947963], [4.143008, 1.381007, 26.845978], [4.143008, 1.381007, 34.306763], [4.143008, 1.381007, 41.767548], [1.380992, 4.142993, 27.026393], [1.380992, 4.142993, 34.487178], [1.380992, 4.142993, 41.947963], [4.142992, 4.143007, 26.845978], [4.142992, 4.143007, 34.306763], [4.142992, 4.143007, 41.767548], [5.3862, 4e-06, 21.340597], [5.3862, 4e-06, 28.801382], [5.3862, 4e-06, 36.262167], [5.3862, 4e-06, 43.722952], [2.8998, 2.762004, 28.801382], [2.8998, 2.762004, 36.262167], [2.8998, 2.762004, 43.722952], [0.0, 0.0, 23.205793], [0.0, 0.0, 30.666578], [0.0, 0.0, 38.127363], [2.762, 2.762, 23.205793], [2.762, 2.762, 30.666578], [2.762, 2.762, 38.127363], [2.762, 2.762, 0.0], [0.0, 0.0, 26.936185], [0.0, 0.0, 34.39697], [0.0, 0.0, 41.857755], [2.762, 2.762, 26.936185], [2.762, 2.762, 34.39697], [2.762, 2.762, 41.857755], [2.754228, 5e-06, 25.070989], [2.754228, 5e-06, 32.531774], [2.754228, 5e-06, 39.992559], [0.007772, 2.762005, 25.070989], [0.007772, 2.762005, 32.531774], [0.007772, 2.762005, 39.992559], [2.769772, 5.523995, 21.340597], [2.769772, 5.523995, 28.801382], [2.769772, 5.523995, 36.262167], [2.769772, 5.523995, 43.722952], [5.516228, 2.761995, 28.801382], [5.516228, 2.761995, 36.262167], [5.516228, 2.761995, 43.722952]]}, "structure_after_relaxing_A": {"symbols": ["O", "O", "O", "O", "O", "O", "O", "O", "O", "O", "O", "O", "O", "O", "O", "O", "O", "O", "O", "O", "O", "O", "O", "O", "O", "O", "O", "O", "O", "O", "O", "O", "O", "Ta", "Ta", "Ta", "Ta", "Ta", "Ta", "Ta", "Ta", "Ta", "Ta", "Ta", "Na", "Na", "Na", "Na", "Na", "Na", "Na", "Na", "Na", "Na", "Na", "O", "O", "O", "O", "O", "O", "O", "O", "O", "O", "O", "O", "O", "O", "O", "O", "O", "O", "O", "O", "O", "O", "O", "O", "O", "O", "O", "O", "O", "O", "O", "O", "O", "O", "O", "O", "O", "O", "O", "Ge", "Ge", "Ge", "Ge", "Ge", "Ge", "Ge", "Ge", "Ge", "Ge", "Ge", "Ge", "Ge", "Sr", "Sr", "Sr", "Sr", "Sr", "Sr", "Sr", "Sr", "Sr", "Sr", "Sr", "Sr", "Sr"], "cell": [[5.524, 0.0, 0.0], [0.0, 5.524, 0.0], [0.0, 0.0, 45.588148]], "positions": [[1.394938, 1.423322, 45.449394], [1.204579, 1.555827, 7.489258], [1.190925, 1.563245, 15.2535], [3.966579, 1.206173, 8.031176], [3.939651, 1.177936, 15.760926], [1.399621, 4.133508, 45.450322], [1.557421, 4.317827, 7.489258], [1.564666, 4.323508, 15.283691], [4.319421, 3.968173, 8.031176], [4.3368, 3.945682, 15.782467], [0.301024, 0.026811, 1.974007], [0.378922, 0.065236, 9.700271], [0.314788, 0.104804, 17.462103], [2.490248, 2.792978, 1.911986], [2.383078, 2.827236, 9.700271], [2.436951, 2.785898, 17.461851], [1.183956, 1.556223, 4.126875], [1.204579, 1.555827, 11.911285], [1.16683, 1.604097, 19.626528], [3.929426, 1.152581, 3.657546], [3.966579, 1.206173, 11.369366], [3.917943, 1.160132, 19.248327], [1.567213, 4.318268, 4.125726], [1.557421, 4.317827, 11.911285], [1.625185, 4.387598, 19.526503], [4.360167, 3.922456, 3.655298], [4.319421, 3.968173, 11.369366], [4.345959, 3.950529, 19.192942], [5.13886, 5.443724, 5.837533], [5.145078, 5.458764, 13.58038], [3.116005, 2.690082, 5.815719], [3.140922, 2.696764, 13.58038], [2.970806, 2.782167, 21.356414], [9.7e-05, 0.008986, 0.092394], [0.0, 0.0, 7.760217], [-0.005334, 0.011813, 15.513267], [2.762, 2.762, 7.760217], [2.773634, 2.765739, 15.516212], [-0.019691, 0.043644, 3.92885], [0.0, 0.0, 11.640325], [0.006532, -0.024088, 19.405113], [2.77808, 2.80619, 3.844158], [2.762, 2.762, 11.640325], [2.740686, 2.741943, 19.410619], [2.747199, 5.508226, 1.892788], [2.784828, 5.408183, 9.700271], [2.761565, 5.415238, 17.453985], [5.531346, 2.752303, 1.890713], [5.501172, 2.646183, 9.700271], [5.525164, 2.650423, 17.466373], [2.731398, 0.144809, 5.806241], [2.739172, 0.115817, 13.58038], [0.024033, 2.897997, 5.807805], [0.022828, 2.877817, 13.58038], [-0.014013, 2.761107, 21.592654], [1.383704, 1.374567, 23.096718], [1.381008, 1.380993, 30.57637], [1.38117, 1.38168, 38.030947], [4.132375, 1.367571, 23.318604], [4.143008, 1.381007, 30.756785], [4.144869, 1.385085, 38.218335], [4.108006, 1.413778, 0.149475], [1.38514, 4.141423, 23.1246], [1.380992, 4.142993, 30.57637], [1.378808, 4.14516, 38.031204], [4.119115, 4.165904, 23.352886], [4.142992, 4.143007, 30.756785], [4.142423, 4.148942, 38.218516], [4.114717, 4.131253, 0.148505], [0.157912, 5.538714, 25.084252], [0.1378, 5.523996, 32.531774], [0.149499, 5.530478, 39.980435], [2.606628, 2.741188, 25.084462], [2.6242, 2.761996, 32.531774], [2.612904, 2.767811, 39.987145], [1.382731, 1.37975, 27.052718], [1.381008, 1.380993, 34.487178], [1.382042, 1.390948, 41.950329], [4.146048, 1.381872, 26.855866], [4.143008, 1.381007, 34.306763], [4.14203, 1.390182, 41.744469], [1.382436, 4.143016, 27.037373], [1.380992, 4.142993, 34.487178], [1.381972, 4.151107, 41.949981], [4.144481, 4.141778, 26.842881], [4.142992, 4.143007, 34.306763], [4.141649, 4.150568, 41.743945], [5.361351, -0.059079, 21.35479], [5.380947, -0.006068, 28.807092], [5.3862, 4e-06, 36.262167], [5.375943, 0.011405, 43.665676], [2.905756, 2.767306, 28.807012], [2.8998, 2.762004, 36.262167], [2.940337, 2.774436, 43.727203], [-0.00699, -0.003376, 23.22506], [0.0, 0.0, 30.666578], [0.000414, 0.003316, 38.116153], [2.769767, 2.770137, 23.22436], [2.762, 2.762, 30.666578], [2.760368, 2.765254, 38.124672], [2.737064, 2.770253, 0.073708], [0.001741, 0.001131, 26.943399], [0.0, 0.0, 34.39697], [-0.009536, 0.007778, 41.823566], [2.760569, 2.761633, 26.943285], [2.762, 2.762, 34.39697], [2.766587, 2.769923, 41.860113], [2.749827, 0.005494, 25.101913], [2.754228, 5e-06, 32.531774], [2.751464, 0.00586, 39.977145], [0.008049, 2.760093, 25.057004], [0.007772, 2.762005, 32.531774], [0.009186, 2.767883, 39.97689], [2.769577, 5.541334, 21.499682], [2.771297, 5.523037, 28.805568], [2.769772, 5.523995, 36.262167], [2.764129, 5.53356, 43.687006], [5.515516, 2.762899, 28.799419], [5.516228, 2.761995, 36.262167], [5.514767, 2.771226, 43.684402]]}}, "run_times": ["r²SCAN relaxation of a strained layer in the DFT code, 4 runs (20 atoms): 19 to 55 s each on 16 vCPUs (AMD EPYC).", "r²SCAN bands and permittivity of a strained layer in the DFT code, 2 runs (20 atoms): 45 to 182 s each on 16 vCPUs (AMD EPYC, Intel Xeon).", "r²SCAN, HSE06, dielectric-dependent hybrid and spin–orbit levels of a strained layer in the DFT code, 2 runs (20 atoms): 83 to 133 s each on 16 vCPUs (AMD EPYC).", "r²SCAN relaxation of the superlattice (120 atoms): 267 s on 16 vCPUs (Intel Xeon)."]}